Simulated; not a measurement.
{"formula": "Sc2Ga3Si2", "space_group": "C2/m", "property": "optical response and colour of a metal", "method": {"name": "r²SCAN", "program": "dft", "known_error": "In our tests on 21 metals, its reflectance near 633 nm missed the measured one by 4 percentage points in the median, but by 19 to 28 in copper, TiN and AuAl₂, and in an earlier test by 38 in VN."}, "notes": ["The spectrum is that of independent particles, without local fields or spin–orbit coupling. The free electrons' damping isn't calculated, but taken as 0.1 eV. The transitions between bands are smeared by 0.1 eV, and their lifetimes, which would smooth peaks and dips, are left out.", "A reflectance is a flat surface's at normal incidence, and the colour is that of its mirror reflection in daylight. They and ε are means over polarisations. The film is free-standing and has that mean ε, and the sunlight is AM1.5G. The sphere is far smaller than the wavelength, and a value for a range is a mean over photon energy.", "The lowest plasmon is taken as the first energy at which ε₁ rises through zero with an ε₂ under 2, or under 5 if that zero is sharp. The strongest peak of energy loss can lie far higher. Over 8 eV ε₁ often grazes zero, so the plasmon can be many eV wide, and another zero could have counted. Its energy hasn't been tested against measurement."], "structure": {"cell": {"a": 9.727, "b": 3.879, "c": 6.4, "beta": 100.03}, "sites": [["Sc", "4i", 0.3853, 0, 0.6882], ["Ga", "2a", 0, 0, 0], ["Ga", "4i", 0.3015, 0, 0.1432], ["Si", "4i", 0.0986, 0, 0.6281]], "relaxed_in": "r²SCAN", "starting_structure": "a calculated one from the Alexandria database"}, "values": {"unscreened_plasma_energy_of_free_electrons_eV": 4.53, "least_unscreened_plasma_energy_over_polarisations_eV": 4.2, "polarisation_of_plasmon_and_onset": "in the direction in which the crystal conducts best", "lowest_plasmon_eV": 15.27, "interband_onset_eV": null, "reflectance_percent": {"450 nm": 61, "550 nm": 60, "633 nm": 60, "650 nm": 60}, "permittivity_at_633_nm": {"ε1": 0.81, "ε2": 31}, "interband_ε2": {"0.5 eV": 35, "0.75 eV": 40, "1 eV": 44, "1.25 eV": 42, "1.5 eV": 38, "2 eV": 31, "3 eV": 21, "5 eV": 10}, "colour_CIELAB": {"L*": 82, "a*": 0, "b*": 0, "C*": 0}, "sunlight_absorbed_by_an_opaque_piece_percent": 38, "daylight_through_a_10_nm_film_percent": 14, "width_of_hyperbolic_range_eV": 0.0, "absorption_of_a_small_sphere_in_water_um2_per_um3": {"400 to 700 nm": 10, "700 to 1350 nm": 3.5}, "mean_interband_ε2_from_800_to_2500_nm": 40}, "ground_state": {"method": "r²SCAN", "program": "dft", "energy_above_hull_meV_per_atom": 47, "magnetic_order": "none"}, "notes_on_the_results": {"notes": ["The free electrons' plasma energy is 4.53 eV (4.8 at 45° from c, 4.5 along b and 4.2 at 35° from a). The plasmon is given for light polarised in the direction in which the crystal conducts best. That polarisation's ε₁ first rises through zero at 0.73 eV, but with an ε₂ of 40 that is too damped to count as a plasmon. The lowest zero that is sharp, or has little loss, is the plasmon at 15.27 eV.", "Up to 8 eV, the mean ε₂ of the transitions between bands has a local peak of 45 at 1.1 eV. For light polarised in the direction in which the crystal conducts best, the ε₂ of the transitions between bands is already over 1 at 0.3 eV, the lowest energy that is looked at, so no onset is given. A clear window, in which it stays under 1 just above the plasmon, is looked for only where the plasmon lies under 5 eV.", "At 633 nm, by axis, ε is −1.7 + 35i at 25° from c, 1.2 + 26i along b and 2.9 + 34i at 15° from a. Depending on the polarisation, the reflectance runs from 57 to 63%, a contrast of 6 points.", "The absorption of a small sphere of it in water has no strong, clear peak between 0.5 and 5 eV, but rises to 50 μm² per μm³ by 5 eV. The sphere's plasmon needs ε₁ near −3.5 and a small ε₂.", "From 1.36 eV to 2.42 eV, ε₁ is negative for one polarisation and positive for another, and that is the widest of several such stretches. But to count as hyperbolic it has to be larger in size than ε₂ in both, and no such range is 0.05 eV wide. Within that stretch it comes nearest at 2.14 eV, where ε is −3.6 + 32i at 24° from c and 2.9 + 26i along b."]}, "run_times": {"this_property": ["r²SCAN single point with independent-particle optics (7 atoms, 576 k-points, 81 bands, k·p interpolation between the k-points): 89 s on 4 vCPUs (AMD EPYC)."]}}